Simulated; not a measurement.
{"material": "amorphous Y₀.₉Al₀.₁O₁.₅ on 4H-SiC", "family": "amorphous insulators on GaN and silicon carbide", "design": {"channel": "4H-SiC", "host": "Y", "guest": "Al", "share": 0.1, "nitrogen": 0}, "what": "one cell of amorphous Y₀.₉Al₀.₁O₁.₅", "formula": "Al4Y36O60", "method": "Quenched from the melt with the learned potential PET-MAD, which also gave the vibrations, and relaxed with its cell in r²SCAN (our DFT code). The gap with vibrations is from one snapshot, so its difference from the gap at rest is noisy. A gap is at Γ. It passes over one filled level for every 20 anions, and up to as many empty ones that are spread over fewer than ten atoms. The optical permittivity is from r²SCAN in VASP.", "check_against_measurements": {"summary": "Barriers for holes were compared with 18 photoemission values from three groups, mostly of simple oxides on GaN. A change of insulator within one group's values was 0.63 eV off, against 1.03 eV for predicting no change, but among the metal oxides alone it was hardly better than predicting no change. Barriers for electrons failed the same check (1.6 eV off, no better than no change), and oxynitrides, the interface's own dipole and the other properties are unchecked.", "properties": {"barrier for holes": {"bar": "missed, with an error in a change of 0.63 eV, where 0.5 was allowed and predicting no change gives 1.03", "least_change_taken_as_resolved": "0.65 eV"}}, "failed": {"barrier for electrons": "an error in a change of 1.63 eV, against a bar of 0.50 and 1.60 for predicting no change"}}, "known_limit": "Against 12 measured cases on GaN and SiC, ten of this method's conduction edges were within about 0.8 eV, as often high as low. MgO's was about 3 eV too low, and that of an oxide of Al and Ti 1.5 eV too high. So a change in the barrier for electrons between insulators was no better than predicting none.", "caveats": ["By our own rule, a cell is partly crystallised if its cations' strongest Bragg peak is over half a perfect crystal's. Glassy ones have 0.15 to 0.4 of it, and some lie between.", "The hybrid's gaps of these glasses can miss those of real films by about 2 eV either way. Silica's is 9.9 eV against a measured 8.9 (Afanas'ev and Stesmans, 2000), and MgO's barriers on GaN are 2.3 eV for holes and 0.1 for electrons, against a measured 1.2 and 2.8 (Supardan and colleagues, 2019)."], "quench_ps": 14.1, "partly_crystallised": false, "density_g_cm3": 4.923, "optical_permittivity_zz": 3.773, "gap_ev": {"r2scan": 4.588, "hse06": 5.551, "dielectric_dependent_pbe0": 6.423, "dielectric_dependent_pbe0_with_vibrations": 6.22}, "cations": {"Al": {"anions_around": 4.0, "median_bond_angstrom": 1.764}, "Y": {"anions_around": 6.361, "median_bond_angstrom": 2.291}}, "largest_force_left_ev_angstrom": 0.038, "structure_from_learned_potential": {"lattice_angstrom": [[11.32, 0.0, 0.0], [0.0, 11.32, 0.0], [0.0, 0.0, 11.32]], "sites_fractional": [["O", 0.154, 0.4981, 0.4164], ["Y", 0.1254, 0.3006, 0.3482], ["Y", 0.0947, 0.2198, 0.9811], ["O", 0.9963, 0.1045, 0.1118], ["Y", 0.5694, 0.9596, 0.4988], ["O", 0.9315, 0.3394, 0.3308], ["Y", 0.8013, 0.2231, 0.8615], ["Y", 0.8336, 0.1894, 0.4514], ["O", 0.72, 0.2316, 0.0396], ["Y", 0.3243, 0.4451, 0.5415], ["Y", 0.2278, 0.5467, 0.2303], ["O", 0.6201, 0.5456, 0.9654], ["O", 0.2716, 0.9147, 0.1354], ["O", 0.0242, 0.8545, 0.1369], ["O", 0.0292, 0.6719, 0.5447], ["Y", 0.9448, 0.5207, 0.9879], ["O", 0.1481, 0.343, 0.1453], ["O", 0.8555, 0.7085, 0.023], ["Y", 0.5916, 0.2367, 0.6298], ["O", 0.5676, 0.9622, 0.2948], ["O", 0.272, 0.1242, 0.9941], ["Y", 0.3996, 0.8516, 0.27], ["O", 0.66, 0.7869, 0.4459], ["O", 0.2514, 0.1438, 0.2912], ["O", 0.7739, 0.0188, 0.8583], ["O", 0.7619, 0.9504, 0.1211], ["O", 0.4027, 0.6099, 0.8357], ["O", 0.1715, 0.3108, 0.8291], ["O", 0.0225, 0.1252, 0.3875], ["Y", 0.2284, 0.7588, 0.4904], ["Y", 0.8112, 0.4481, 0.646], ["Y", 0.1197, 0.0078, 0.2325], ["O", 0.3708, 0.9136, 0.4568], ["O", 0.784, 0.5735, 0.4981], ["O", 0.2076, 0.8066, 0.6832], ["O", 0.5772, 0.7877, 0.8862], ["Y", 0.9155, 0.9552, 0.9974], ["O", 0.1841, 0.5328, 0.6642], ["Y", 0.165, 0.9703, 0.7815], ["Y", 0.337, 0.272, 0.1472], ["O", 0.8565, 0.7057, 0.2875], ["O", 0.6416, 0.5962, 0.6976], ["O", 0.2103, 0.2752, 0.5225], ["Y", 0.2546, 0.4883, 0.8542], ["Al", 0.9409, 0.7237, 0.1573], ["O", 0.885, 0.5628, 0.8012], ["Y", 0.3042, 0.1005, 0.4943], ["Y", 0.8623, 0.0046, 0.6827], ["Y", 0.5541, 0.3215, 0.3646], ["O", 0.0565, 0.0322, 0.6211], ["Y", 0.3617, 0.2206, 0.8316], ["Y", 0.0811, 0.2392, 0.6716], ["O", 0.1263, 0.9078, 0.403], ["Y", 0.538, 0.4702, 0.8043], ["O", 0.0484, 0.8446, 0.8836], ["O", 0.5223, 0.2586, 0.1831], ["Y", 0.8531, 0.7553, 0.4988], ["Y", 0.6271, 0.0906, 0.1548], ["O", 0.989, 0.4028, 0.5853], ["O", 0.0155, 0.0886, 0.8584], ["O", 0.4922, 0.0139, 0.0268], ["O", 0.8228, 0.4484, 0.1303], ["Y", 0.7423, 0.6954, 0.8385], ["Y", 0.6914, 0.8182, 0.2418], ["O", 0.1085, 0.6031, 0.9033], ["O", 0.5399, 0.1597, 0.7986], ["Al", 0.0257, 0.9964, 0.4748], ["O", 0.3927, 0.374, 0.7168], ["Y", 0.8222, 0.4999, 0.3208], ["Y", 0.0374, 0.6988, 0.7484], ["Y", 0.6338, 0.4034, 0.0964], ["Al", 0.3424, 0.985, 0.0149], ["Y", 0.877, 0.2582, 0.1603], ["Y", 0.4004, 0.7696, 0.7297], ["O", 0.3016, 0.6257, 0.0668], ["O", 0.052, 0.6152, 0.1436], ["O", 0.3123, 0.8819, 0.9005], ["O", 0.7193, 0.3286, 0.5045], ["Y", 0.5821, 0.6114, 0.512], ["O", 0.9354, 0.3241, 0.9593], ["O", 0.2726, 0.1085, 0.6961], ["Y", 0.5827, 0.9792, 0.8503], ["O", 0.2858, 0.705, 0.3171], ["O", 0.737, 0.191, 0.2878], ["O", 0.7026, 0.0805, 0.5815], ["O", 0.3959, 0.6593, 0.5615], ["Al", 0.0776, 0.5222, 0.5487], ["O", 0.8549, 0.7986, 0.6999], ["O", 0.5111, 0.4312, 0.518], ["O", 0.6909, 0.3519, 0.7671], ["O", 0.8796, 0.9502, 0.4839], ["Y", 0.1657, 0.7565, 0.0218], ["O", 0.398, 0.3685, 0.9688], ["O", 0.344, 0.3943, 0.304], ["Y", 0.4817, 0.6756, 0.0106], ["O", 0.5317, 0.7412, 0.1829], ["O", 0.4829, 0.1609, 0.4844], ["O", 0.6363, 0.4752, 0.2824], ["O", 0.5205, 0.9091, 0.6795], ["O", 0.8847, 0.2077, 0.6768]]}, "structure_after_r2scan": {"lattice_angstrom": [[11.466, -0.083, -0.104], [-0.083, 11.238, -0.035], [-0.104, -0.035, 11.176]], "sites_fractional": [["O", 0.16, 0.5007, 0.4144], ["Y", 0.1229, 0.2997, 0.3511], ["Y", 0.0945, 0.2192, 0.9833], ["O", 0.9953, 0.1047, 0.114], ["Y", 0.5693, 0.959, 0.4987], ["O", 0.932, 0.341, 0.328], ["Y", 0.7967, 0.2257, 0.8618], ["Y", 0.8361, 0.1885, 0.451], ["O", 0.7136, 0.2324, 0.0379], ["Y", 0.325, 0.4482, 0.5458], ["Y", 0.2313, 0.5401, 0.2251], ["O", 0.6145, 0.5437, 0.9592], ["O", 0.2703, 0.9145, 0.1346], ["O", 0.0242, 0.8538, 0.1403], ["O", 0.0264, 0.6692, 0.5391], ["Y", 0.9438, 0.5197, 0.9865], ["O", 0.1542, 0.3446, 0.1498], ["O", 0.8585, 0.7089, 0.0216], ["Y", 0.597, 0.2327, 0.63], ["O", 0.5687, 0.9607, 0.2942], ["O", 0.2672, 0.1193, 0.9914], ["Y", 0.4005, 0.8512, 0.268], ["O", 0.6617, 0.7878, 0.445], ["O", 0.2507, 0.1435, 0.2957], ["O", 0.7737, 0.0216, 0.8583], ["O", 0.7595, 0.9499, 0.1179], ["O", 0.4048, 0.613, 0.8282], ["O", 0.1708, 0.3118, 0.8336], ["O", 0.0223, 0.1267, 0.3884], ["Y", 0.2222, 0.7537, 0.4819], ["Y", 0.8174, 0.4441, 0.6424], ["Y", 0.12, 0.0069, 0.2333], ["O", 0.3714, 0.9108, 0.4556], ["O", 0.7828, 0.5735, 0.4985], ["O", 0.2057, 0.8087, 0.6766], ["O", 0.5871, 0.7907, 0.8917], ["Y", 0.9157, 0.9526, 0.9977], ["O", 0.1831, 0.5365, 0.6637], ["Y", 0.1657, 0.9703, 0.7837], ["Y", 0.3385, 0.2678, 0.1543], ["O", 0.8546, 0.705, 0.2873], ["O", 0.6424, 0.6101, 0.6913], ["O", 0.2123, 0.275, 0.5251], ["Y", 0.2599, 0.4898, 0.867], ["Al", 0.9417, 0.7218, 0.1598], ["O", 0.8852, 0.5622, 0.7986], ["Y", 0.3044, 0.0974, 0.4974], ["Y", 0.8664, 0.0072, 0.686], ["Y", 0.5493, 0.3252, 0.3699], ["O", 0.0564, 0.0369, 0.6238], ["Y", 0.3638, 0.2225, 0.8368], ["Y", 0.0832, 0.2417, 0.6725], ["O", 0.1263, 0.9106, 0.407], ["Y", 0.5403, 0.4787, 0.7846], ["O", 0.0533, 0.8418, 0.8864], ["O", 0.5227, 0.2561, 0.1878], ["Y", 0.8526, 0.7563, 0.5002], ["Y", 0.6263, 0.0901, 0.1554], ["O", 0.9915, 0.4, 0.5758], ["O", 0.0145, 0.0849, 0.8587], ["O", 0.4875, 0.0152, 0.0274], ["O", 0.8155, 0.4489, 0.1286], ["Y", 0.7462, 0.6993, 0.8377], ["Y", 0.6903, 0.817, 0.2397], ["O", 0.1068, 0.5997, 0.9041], ["O", 0.541, 0.1644, 0.8015], ["Al", 0.0256, 0.9981, 0.4763], ["O", 0.382, 0.38, 0.727], ["Y", 0.82, 0.499, 0.3207], ["Y", 0.0409, 0.6955, 0.7475], ["Y", 0.6274, 0.403, 0.094], ["Al", 0.3401, 0.9828, 0.013], ["Y", 0.873, 0.257, 0.1586], ["Y", 0.395, 0.7716, 0.7207], ["O", 0.3008, 0.6165, 0.0556], ["O", 0.0512, 0.6136, 0.1451], ["O", 0.314, 0.8771, 0.8977], ["O", 0.7195, 0.3268, 0.5], ["Y", 0.5844, 0.611, 0.5041], ["O", 0.9344, 0.3211, 0.9641], ["O", 0.2751, 0.1077, 0.6992], ["Y", 0.5835, 0.9809, 0.8534], ["O", 0.2764, 0.7097, 0.3035], ["O", 0.7412, 0.1863, 0.286], ["O", 0.705, 0.0788, 0.5828], ["O", 0.395, 0.6557, 0.5516], ["Al", 0.0798, 0.5218, 0.5447], ["O", 0.8607, 0.8016, 0.7012], ["O", 0.5156, 0.4277, 0.5395], ["O", 0.6925, 0.3569, 0.7642], ["O", 0.8807, 0.9531, 0.4839], ["Y", 0.1647, 0.7534, 0.0267], ["O", 0.3908, 0.3653, 0.9838], ["O", 0.3545, 0.3961, 0.3122], ["Y", 0.4826, 0.676, 0.0045], ["O", 0.5289, 0.7379, 0.1834], ["O", 0.4826, 0.1584, 0.4856], ["O", 0.6329, 0.4785, 0.2869], ["O", 0.5183, 0.912, 0.6808], ["O", 0.8851, 0.2145, 0.6788]]}, "run_times": ["r²SCAN and HSE06 on the channel's crystal in our DFT code (8 atoms): 8 s on 16 vCPUs (Intel Xeon).", "melt, quench and vibrations of the glass with PET-MAD, 6 runs (100 atoms): 1,407 to 1,757 s each on 4 vCPUs (AMD EPYC).", "r²SCAN relaxation of the glass in our DFT code, 6 runs (100 atoms): 154 to 314 s each on 16 vCPUs (AMD EPYC).", "levels of the glass in our DFT code, once with HSE06 and twice with dielectric-dependent PBE0, 6 runs (100 atoms): 286 to 358 s each on 16 vCPUs (AMD EPYC, Intel Xeon).", "melt and quench of the insulator on the channel with PET-MAD, 10 runs (275 atoms): 812 to 1,615 s each on 16 vCPUs (AMD EPYC, Intel Xeon).", "r²SCAN relaxation of the stack in our DFT code, 10 runs (371 atoms): 208 to 625 s each on 16 vCPUs (AMD EPYC, Intel Xeon)."]}